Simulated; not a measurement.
{"material": "amorphous LaTaO₄ on 4H-SiC", "family": "amorphous insulators on GaN and silicon carbide", "design": {"channel": "4H-SiC", "host": "La", "guest": "Ta", "share": 0.5, "nitrogen": 0}, "what": "one cell of amorphous LaTaO₄", "formula": "La16Ta16O64", "method": "Quenched from the melt with the learned potential PET-MAD, which also gave the vibrations, and relaxed with its cell in r²SCAN (our DFT code). The gap with vibrations is from one snapshot, so its difference from the gap at rest is noisy. A gap is at Γ. It passes over one filled level for every 20 anions, and up to as many empty ones that are spread over fewer than ten atoms. The optical permittivity is from r²SCAN in VASP.", "check_against_measurements": {"summary": "Barriers for holes were compared with 18 photoemission values from three groups, mostly of simple oxides on GaN. A change of insulator within one group's values was 0.63 eV off, against 1.03 eV for predicting no change, but among the metal oxides alone it was hardly better than predicting no change. Barriers for electrons failed the same check (1.6 eV off, no better than no change), and oxynitrides, the interface's own dipole and the other properties are unchecked.", "properties": {"barrier for holes": {"bar": "missed, with an error in a change of 0.63 eV, where 0.5 was allowed and predicting no change gives 1.03", "least_change_taken_as_resolved": "0.65 eV"}}, "failed": {"barrier for electrons": "an error in a change of 1.63 eV, against a bar of 0.50 and 1.60 for predicting no change"}}, "known_limit": "Against 12 measured cases on GaN and SiC, ten of this method's conduction edges were within about 0.8 eV, as often high as low. MgO's was about 3 eV too low, and that of an oxide of Al and Ti 1.5 eV too high. So a change in the barrier for electrons between insulators was no better than predicting none.", "caveats": ["By our own rule, a cell is partly crystallised if its cations' strongest Bragg peak is over half a perfect crystal's. Glassy ones have 0.15 to 0.4 of it, and some lie between.", "The hybrid's gaps of these glasses can miss those of real films by about 2 eV either way. Silica's is 9.9 eV against a measured 8.9 (Afanas'ev and Stesmans, 2000), and MgO's barriers on GaN are 2.3 eV for holes and 0.1 for electrons, against a measured 1.2 and 2.8 (Supardan and colleagues, 2019)."], "quench_ps": 13.8, "partly_crystallised": false, "density_g_cm3": 6.983, "optical_permittivity_zz": 4.051, "gap_ev": {"r2scan": 3.928, "hse06": 4.958, "dielectric_dependent_pbe0": 5.69, "dielectric_dependent_pbe0_with_vibrations": 5.764}, "cations": {"La": {"anions_around": 7.438, "median_bond_angstrom": 2.512}, "Ta": {"anions_around": 5.5, "median_bond_angstrom": 1.941}}, "largest_force_left_ev_angstrom": 0.038, "structure_from_learned_potential": {"lattice_angstrom": [[11.352, 0.0, 0.0], [0.0, 11.352, 0.0], [0.0, 0.0, 11.352]], "sites_fractional": [["La", 0.1161, 0.1176, 0.0004], ["O", 0.2064, 0.3031, 0.9464], ["O", 0.7829, 0.6446, 0.2772], ["O", 0.9988, 0.4074, 0.6573], ["La", 0.8705, 0.9555, 0.6051], ["Ta", 0.8592, 0.703, 0.41], ["Ta", 0.9317, 0.8458, 0.9545], ["Ta", 0.7583, 0.4532, 0.9809], ["O", 0.3152, 0.0828, 0.0944], ["O", 0.459, 0.1221, 0.2861], ["O", 0.8541, 0.1536, 0.688], ["Ta", 0.6769, 0.782, 0.8357], ["O", 0.6776, 0.0352, 0.5345], ["O", 0.2302, 0.7769, 0.7783], ["O", 0.5488, 0.0395, 0.0356], ["Ta", 0.3194, 0.3107, 0.8237], ["Ta", 0.3912, 0.0218, 0.9234], ["O", 0.2463, 0.2498, 0.6938], ["La", 0.0611, 0.4635, 0.8924], ["O", 0.7931, 0.1078, 0.013], ["O", 0.9789, 0.0696, 0.4755], ["O", 0.5229, 0.859, 0.5652], ["O", 0.7231, 0.3934, 0.6348], ["O", 0.4672, 0.9643, 0.7903], ["O", 0.5558, 0.7322, 0.9352], ["La", 0.9751, 0.5305, 0.2362], ["O", 0.4653, 0.3699, 0.7322], ["O", 0.3763, 0.6026, 0.1886], ["Ta", 0.8545, 0.153, 0.8521], ["La", 0.6072, 0.9337, 0.3657], ["La", 0.4934, 0.2515, 0.0979], ["O", 0.8188, 0.8738, 0.4044], ["O", 0.6693, 0.3562, 0.0994], ["O", 0.4025, 0.8841, 0.3014], ["La", 0.5935, 0.6603, 0.1718], ["La", 0.1837, 0.4492, 0.5761], ["O", 0.2341, 0.0888, 0.3657], ["La", 0.2384, 0.6999, 0.328], ["O", 0.2073, 0.7131, 0.5272], ["O", 0.8442, 0.7439, 0.8293], ["La", 0.9031, 0.2921, 0.5247], ["O", 0.9137, 0.5505, 0.4599], ["O", 0.0671, 0.6183, 0.7234], ["O", 0.272, 0.6284, 0.9725], ["O", 0.3355, 0.3515, 0.1853], ["Ta", 0.5561, 0.6981, 0.543], ["Ta", 0.2035, 0.7768, 0.9368], ["O", 0.6248, 0.4663, 0.8609], ["O", 0.9033, 0.8905, 0.1086], ["O", 0.7374, 0.2784, 0.8727], ["O", 0.5995, 0.1668, 0.7204], ["O", 0.6368, 0.8537, 0.1784], ["Ta", 0.3065, 0.001, 0.2452], ["O", 0.7378, 0.6002, 0.0405], ["Ta", 0.6952, 0.9838, 0.0871], ["La", 0.9852, 0.9587, 0.2933], ["O", 0.0101, 0.7355, 0.3265], ["O", 0.731, 0.0606, 0.2331], ["O", 0.9505, 0.7572, 0.5754], ["O", 0.0389, 0.707, 0.9657], ["O", 0.5394, 0.7016, 0.3797], ["O", 0.1617, 0.5119, 0.3544], ["O", 0.9, 0.4078, 0.0697], ["O", 0.9824, 0.2384, 0.8922], ["O", 0.5956, 0.2765, 0.4289], ["Ta", 0.5625, 0.0205, 0.6518], ["O", 0.1804, 0.8962, 0.2247], ["La", 0.8585, 0.5714, 0.6687], ["La", 0.1593, 0.2949, 0.3017], ["La", 0.1781, 0.0969, 0.5731], ["O", 0.0874, 0.9262, 0.6548], ["La", 0.8373, 0.2414, 0.1828], ["O", 0.4321, 0.1977, 0.9073], ["O", 0.1384, 0.4834, 0.1044], ["O", 0.4339, 0.0904, 0.5529], ["Ta", 0.454, 0.2092, 0.4307], ["O", 0.9176, 0.9899, 0.8541], ["O", 0.2541, 0.0619, 0.8519], ["Ta", 0.1073, 0.759, 0.6446], ["O", 0.0317, 0.144, 0.1861], ["O", 0.3317, 0.8718, 0.9902], ["O", 0.3359, 0.3185, 0.4432], ["O", 0.4114, 0.4336, 0.9769], ["O", 0.866, 0.4888, 0.8564], ["O", 0.6822, 0.9181, 0.7367], ["La", 0.4439, 0.5836, 0.8143], ["O", 0.4371, 0.6026, 0.6], ["O", 0.0944, 0.9113, 0.9636], ["Ta", 0.6284, 0.334, 0.7496], ["O", 0.6254, 0.6741, 0.7187], ["O", 0.7465, 0.8776, 0.9654], ["O", 0.1066, 0.2747, 0.4941], ["O", 0.9444, 0.3448, 0.3165], ["O", 0.2602, 0.4655, 0.7828], ["Ta", 0.3045, 0.4886, 0.095], ["O", 0.7259, 0.6797, 0.5239]]}, "structure_after_r2scan": {"lattice_angstrom": [[10.825, -0.365, 0.092], [-0.365, 11.433, 0.362], [0.092, 0.362, 11.827]], "sites_fractional": [["La", 0.1109, 0.1092, 0.0183], ["O", 0.2454, 0.2872, 0.969], ["O", 0.767, 0.6428, 0.2835], ["O", 0.0023, 0.4238, 0.6533], ["La", 0.8787, 0.9533, 0.5988], ["Ta", 0.8515, 0.6877, 0.4108], ["Ta", 0.9278, 0.8426, 0.9539], ["Ta", 0.7553, 0.4338, 0.9853], ["O", 0.3313, 0.088, 0.092], ["O", 0.4697, 0.1583, 0.2736], ["O", 0.8743, 0.1531, 0.6811], ["Ta", 0.6718, 0.7841, 0.8302], ["O", 0.6778, 0.0175, 0.5238], ["O", 0.2376, 0.7877, 0.7764], ["O", 0.565, 0.0276, 0.0253], ["Ta", 0.311, 0.2666, 0.8199], ["Ta", 0.4154, 0.0265, 0.9287], ["O", 0.2285, 0.2378, 0.6856], ["La", 0.0646, 0.4499, 0.8953], ["O", 0.8226, 0.0985, 0.0108], ["O", 0.9855, 0.0667, 0.4609], ["O", 0.4952, 0.8488, 0.5882], ["O", 0.7123, 0.3915, 0.6547], ["O", 0.4697, 0.9737, 0.7937], ["O", 0.5477, 0.7181, 0.9334], ["La", 0.9594, 0.5564, 0.1908], ["O", 0.4506, 0.3549, 0.7354], ["O", 0.3709, 0.6666, 0.1821], ["Ta", 0.8703, 0.1467, 0.8396], ["La", 0.6185, 0.8971, 0.3667], ["La", 0.4536, 0.2879, 0.0847], ["O", 0.826, 0.8607, 0.4109], ["O", 0.6598, 0.3333, 0.1038], ["O", 0.4051, 0.9155, 0.3219], ["La", 0.5848, 0.6569, 0.135], ["La", 0.207, 0.4429, 0.5976], ["O", 0.2312, 0.1153, 0.3481], ["La", 0.2543, 0.7306, 0.3339], ["O", 0.2011, 0.6874, 0.5339], ["O", 0.8403, 0.7447, 0.8325], ["La", 0.8892, 0.3252, 0.5216], ["O", 0.8788, 0.5393, 0.4807], ["O", 0.0601, 0.631, 0.7504], ["O", 0.2634, 0.6286, 0.9703], ["O", 0.3183, 0.3803, 0.2008], ["Ta", 0.5226, 0.6898, 0.5608], ["Ta", 0.2038, 0.7782, 0.9284], ["O", 0.6071, 0.4281, 0.8837], ["O", 0.9021, 0.8944, 0.1013], ["O", 0.7414, 0.2518, 0.8667], ["O", 0.5976, 0.1606, 0.6918], ["O", 0.6289, 0.8454, 0.1789], ["Ta", 0.3179, 0.0292, 0.2487], ["O", 0.7605, 0.5749, 0.0538], ["Ta", 0.7155, 0.9747, 0.0862], ["La", 0.9789, 0.9648, 0.2931], ["O", 0.0051, 0.7252, 0.3282], ["O", 0.7521, 0.0345, 0.2333], ["O", 0.949, 0.748, 0.5797], ["O", 0.03, 0.7086, 0.9877], ["O", 0.4695, 0.7009, 0.413], ["O", 0.1763, 0.5501, 0.2706], ["O", 0.8972, 0.3773, 0.0585], ["O", 0.0134, 0.2291, 0.8756], ["O", 0.6673, 0.2642, 0.4073], ["Ta", 0.5548, 0.0087, 0.6374], ["O", 0.1833, 0.9192, 0.2272], ["La", 0.8478, 0.5739, 0.6814], ["La", 0.1358, 0.3082, 0.2923], ["La", 0.1824, 0.1099, 0.5477], ["O", 0.106, 0.9228, 0.6297], ["La", 0.8118, 0.2414, 0.2081], ["O", 0.4674, 0.2022, 0.8947], ["O", 0.1201, 0.4742, 0.0847], ["O", 0.4398, 0.0866, 0.5305], ["Ta", 0.5018, 0.2145, 0.42], ["O", 0.9147, 0.9834, 0.8455], ["O", 0.2681, 0.0917, 0.8654], ["Ta", 0.1131, 0.7541, 0.6449], ["O", 0.0216, 0.1555, 0.1907], ["O", 0.333, 0.8771, 0.9849], ["O", 0.4002, 0.327, 0.4471], ["O", 0.4405, 0.4993, 0.0461], ["O", 0.8592, 0.4793, 0.8578], ["O", 0.6832, 0.9198, 0.7298], ["La", 0.4392, 0.558, 0.8393], ["O", 0.4103, 0.5801, 0.6338], ["O", 0.0978, 0.9129, 0.9444], ["Ta", 0.6158, 0.3076, 0.7627], ["O", 0.6194, 0.6699, 0.7278], ["O", 0.7375, 0.8618, 0.9682], ["O", 0.1101, 0.3008, 0.4838], ["O", 0.9331, 0.3755, 0.3031], ["O", 0.2509, 0.4316, 0.7951], ["Ta", 0.2835, 0.5292, 0.1285], ["O", 0.6927, 0.6848, 0.5161]]}, "run_times": ["r²SCAN and HSE06 on the channel's crystal in our DFT code (8 atoms): 8 s on 16 vCPUs (Intel Xeon).", "melt, quench and vibrations of the glass with PET-MAD, 6 runs (96 atoms): 707 to 2,110 s each on 4 vCPUs (AMD EPYC, Intel Xeon).", "r²SCAN relaxation of the glass in our DFT code, 6 runs (96 atoms): 249 to 568 s each on 16 vCPUs (AMD EPYC).", "levels of the glass in our DFT code, once with HSE06 and twice with dielectric-dependent PBE0, 6 runs (96 atoms): 239 to 573 s each on 16 vCPUs (AMD EPYC, Intel Xeon).", "melt and quench of the insulator on the channel with PET-MAD, 10 runs (270 atoms): 1,051 to 1,424 s each on 16 vCPUs (AMD EPYC).", "r²SCAN relaxation of the stack in our DFT code, 10 runs (366 atoms): 294 to 514 s each on 16 vCPUs (AMD EPYC, Intel Xeon)."]}